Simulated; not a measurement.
{"formula": "VMoO5", "space_group": "P4/n", "property": "the band gap in LAK, TASK, mTASK or HLE17, semilocal stand-ins for a hybrid", "method": {"name": "a meta-GGA made for gaps, starting from the crystal as relaxed in r²SCAN+U+rVV10 (U = 1 eV on V and 2.7 eV on Mo)", "program": "VASP 6.6.1", "settings": {"functional": "mTASK"}, "run_in": "mTASK", "in_general": "Each meta-GGA is self-consistent on the ground state's structure and magnetic order, without spin–orbit coupling. Against measured gaps, our mean signed errors for s–p semiconductors and for insulators over 4.5 eV were: TASK +0.1 and −0.5 eV, mTASK +0.4 and +0.5, LAK −0.2 and −2.4, HLE17 −0.3 and −1.7, and r²SCAN −0.6 and −2.5. All were low for oxides with empty d shells, and TASK averaged −0.7 in oxides and fluorides. VASP gives the levels, and our own scripts find the band edges. Any check in GPAW calls Libxc through a wrapper of our own for LAK and HLE17, and makes some of its PAW files afresh."}, "structure": {"origin_choice": 2, "cell": {"a": 6.552, "c": 4.127}, "sites": [["V", "2c", 0.25, 0.25, 0.3434], ["Mo", "2a", 0.25, 0.75, 0], ["O", "2c", 0.25, 0.25, 0.7325], ["O", "8g", 0.0367, 0.6911, 0.7563]], "relaxed_in": "r²SCAN+U+rVV10 (U = 1 eV on V and 2.7 eV on Mo)", "starting_structure": "a measured one from the Crystallography Open Database"}, "values": {"band_gap_in_mTASK_in_eV": 1.84, "excess_of_the_least_direct_gap_over_the_band_gap_in_mTASK_in_eV": 0}, "notes_on_the_results": {"notes": ["Band gap in mTASK, by VASP, on the structure and in the magnetic order that r²SCAN+U+rVV10 gave: 1.84 eV, direct, at M. It has no U, but was started by a run in r²SCAN with one, in the ground state's filling of the d orbitals, and kept that filling.", "Band gap in r²SCAN+U+rVV10 itself, by our DFT code in the ground state: 1.81 eV, direct, at M.", "Moments within atomic spheres in mTASK: V 0.77 μB (r²SCAN+U+rVV10 has 0.67), O 0.02 to 0.20 μB (r²SCAN+U+rVV10 has 0.03)."]}, "run_times": {"this_calculation": ["VASP, mTASK ground state and band-edge search, including its r²SCAN+U start (14 atoms, 48 k-points, spin-polarised): 10 min on 16 vCPUs (AMD EPYC)."]}}